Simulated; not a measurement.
{"material": "amorphous Hf₅₇Y₃₀Al₁₃ oxide", "family": "amorphous high-κ oxides", "design": {"base": "Hf", "second": "Y", "second_percent": 30, "third": "Al", "third_percent": 13, "fourth": null, "fourth_percent": 0, "nitrogen": 0}, "nominal_atomic_percent": {"Al": 4.67, "Hf": 20.47, "O": 64.09, "Y": 10.77}, "method": "One cell of this glass, which learned potentials quenched from the melt and DFT then relaxed. One cell's values scatter about the glass's. Springs kept the hot anions from pairing. So fast a quench leaves more disorder than a real glass has, and the composition may really crystallise or unmix. VASP then calculated the cells in r²SCAN+rVV10 at one k-point, without spin. A cell counts as relaxed if no force is over 0.15 eV/Å. A learned potential proposes how the ions follow a strain or a field, and directions in which it slides are pinned. That can leave one cell's modulus a fifth too high. The moduli are Voigt's averages, an upper bound. Neighbours are counted within 1.32 times the cation's usual distance to its three nearest anions, and their means are over the cations. The mean bond length averages each kind of bond's median. The formation energy is from the elements' crystals and molecules, whose runs had their own cutoff and k-meshes, with no correction. The electrons' responses are plain r²SCAN's. The spectrum is of independent electrons on a finer mesh, with the empty bands raised by HSE06's shift. Tauc's line is fitted where α is 30,000 to 200,000 per cm, and no gap is given where it ends well below the cells' lowest transitions. The index is at 633 nm, from ε∞ in a finite field, with that spectrum's dispersion.", "check_against_measurements": {"summary": "Against measurements on dense films and bulk glasses of oxides and oxynitrides, this method's mean error, and its root-mean-square error in a change, were: density 1% low and 5% (45 cases); Young's modulus 18% low and 21% (29 cases); index 1% high and 3% (34 cases); dielectric constant κ 3% low and 37% (76 cases); Tauc gap 13% low and 23% (31 cases, and 1 with no value). Over amorphous materials of all sorts, they were 1% high and 2% for 50 bond lengths, and 1% high and 13% for 53 coordination numbers. No formation energy or thermal conductivity was compared.", "properties": {"density": {"bar": "met", "least_change_taken_as_resolved": "12%"}, "Young's modulus": {"bar": "missed, with an error in a change of 21% (23% among films), against a bar of 11% and 64% for predicting no change", "least_change_taken_as_resolved": "26%"}, "refractive index": {"bar": "missed, with an error in a change of 4.1% among films, against a bar of 3.5% and 19% for predicting no change", "least_change_taken_as_resolved": "7%"}, "dielectric constant κ": {"bar": "missed, with an error in a change of 37% (45% among films), against a bar of 15% and 90% for predicting no change", "least_change_taken_as_resolved": "57%"}, "Tauc gap": {"bar": "missed, with an error in a change of 23%, against a bar of 9% and 39% for predicting no change", "least_change_taken_as_resolved": "26%"}, "mean bond length": {"bar": "missed, with an error in a change of 2.7% among films, against a bar of 2% and 22% for predicting no change", "least_change_taken_as_resolved": "4%"}, "mean coordination number": {"bar": "missed, with an error in a change of 13% (15% among films), against a bar of 10% and 69% for predicting no change", "least_change_taken_as_resolved": "17%"}}}, "atoms_in_the_cell": {"Al": 5, "Hf": 21, "O": 66, "Y": 11}, "density_g_per_cm3": 7.444, "youngs_modulus_gpa": 141.968, "mean_coordination": 6.081, "mean_bond_length_angstrom": 2.138, "formation_energy_ev_per_atom": -3.72, "static_dielectric_constant": 17.277, "refractive_index": 2.001, "tauc_gap_ev": 5.53, "bulk_modulus_gpa": 125.197, "shear_modulus_gpa": 54.145, "electronic_dielectric_constant": 3.894, "hse06_gap_between_levels_at_gamma_ev": 5.546, "failures": [], "structure_from_the_learned_potential": {"cubic_cell_side_angstrom": 11.021, "positions_angstrom": {"Al": [[3.469, 2.711, 4.565], [10.366, 6.208, 1.016], [9.651, 9.306, 5.87], [0.287, 8.808, 8.464], [0.928, 2.491, 3.086]], "Hf": [[6.231, 9.864, 6.095], [6.795, 3.147, 1.138], [10.844, 5.175, 8.59], [1.099, 10.812, 0.292], [1.488, 4.415, 0.109], [5.561, 7.857, 8.754], [3.235, 10.073, 8.348], [4.715, 5.714, 3.411], [3.759, 2.573, 1.496], [5.364, 2.023, 7.633], [8.262, 11.019, 8.386], [1.128, 0.271, 5.762], [6.268, 9.019, 2.881], [7.989, 3.384, 8.949], [8.594, 7.316, 8.143], [9.262, 4.014, 3.159], [10.173, 2.678, 6.193], [0.656, 8.69, 3.102], [10.126, 2.36, 0.194], [9.371, 9.389, 0.007], [4.402, 4.978, 9.919]], "O": [[3.258, 4.429, 4.233], [6.407, 4.361, 10.313], [7.789, 9.934, 2.06], [6.266, 7.03, 2.578], [7.357, 7.735, 9.7], [10.444, 1.044, 4.887], [5.103, 4.206, 1.892], [6.271, 4.862, 4.636], [4.878, 9.641, 1.54], [4.373, 6.259, 8.337], [0.191, 5.881, 10.559], [10.096, 9.408, 4.176], [8.327, 10.354, 6.415], [6.828, 1.484, 8.938], [2.05, 9.389, 1.622], [7.817, 10.491, 10.399], [8.662, 5.393, 8.679], [1.878, 9.927, 4.27], [4.513, 1.888, 3.378], [2.578, 0.925, 1.368], [4.391, 6.713, 5.179], [4.543, 2.884, 5.899], [0.503, 6.905, 2.126], [6.732, 3.587, 7.308], [6.123, 0.841, 6.071], [4.9, 9.745, 4.361], [2.889, 5.824, 0.013], [1.275, 7.421, 4.645], [7.96, 4.717, 1.643], [10.209, 0.424, 10.716], [7.74, 2.286, 2.755], [9.124, 7.42, 0.683], [1.029, 2.349, 10.736], [10.696, 4.467, 6.762], [1.887, 0.05, 9.495], [2.936, 10.899, 6.541], [10.608, 1.778, 2.173], [3.289, 6.793, 2.606], [4.353, 9.196, 9.851], [1.607, 4.351, 9.045], [9.139, 7.684, 6.231], [6.568, 9.88, 8.185], [2.007, 8.577, 7.925], [10.566, 9.942, 1.682], [9.994, 3.508, 9.537], [6.754, 6.921, 7.158], [10.534, 4.364, 1.379], [9.018, 1.891, 7.69], [7.189, 8.738, 4.687], [4.638, 8.901, 7.109], [10.677, 7.148, 8.265], [1.981, 3.582, 2.072], [8.638, 3.27, 4.987], [0.051, 9.863, 6.818], [5.188, 6.823, 10.683], [5.423, 1.666, 0.745], [4.248, 0.865, 8.853], [0.973, 1.878, 6.981], [0.116, 3.69, 4.083], [9.328, 5.841, 3.706], [2.049, 1.682, 4.234], [4.229, 3.607, 8.316], [0.368, 9.101, 10.31], [9.42, 9.286, 8.808], [8.138, 2.439, 10.861], [3.388, 3.344, 10.722]], "Y": [[2.265, 2.258, 8.845], [3.458, 10.747, 2.983], [1.368, 5.55, 3.671], [7.143, 6.383, 0.482], [7.744, 6.633, 4.921], [9.308, 0.161, 3.077], [3.003, 8.371, 5.65], [5.084, 5.108, 6.626], [6.573, 2.632, 4.715], [5.718, 10.941, 10.503], [3.429, 7.851, 0.698]]}}, "structure_relaxed_by_dft": {"cubic_cell_side_angstrom": 10.97, "positions_angstrom": {"Al": [[3.354, 2.816, 4.584], [10.402, 6.147, 1.066], [9.62, 9.231, 5.779], [0.309, 8.754, 8.379], [1.012, 2.271, 2.868]], "Hf": [[6.193, 9.793, 6.073], [6.72, 3.132, 1.09], [10.875, 5.141, 8.457], [1.029, 10.8, 0.293], [1.485, 4.441, 0.135], [5.631, 7.838, 8.777], [3.272, 10.023, 8.329], [4.61, 5.749, 3.466], [3.69, 2.693, 1.561], [5.338, 2.026, 7.589], [8.266, 10.961, 8.32], [1.131, 0.273, 5.727], [5.974, 8.821, 2.916], [7.982, 3.342, 8.811], [8.579, 7.24, 7.996], [9.235, 3.701, 3.039], [10.181, 2.659, 6.041], [0.654, 8.613, 3.047], [10.072, 2.354, 0.091], [9.344, 9.24, 10.881], [4.418, 5.004, 9.973]], "O": [[3.057, 4.511, 4.159], [6.426, 4.388, 10.276], [7.524, 9.803, 2.144], [6.517, 6.863, 2.701], [7.485, 7.641, 9.679], [10.312, 0.923, 4.913], [5.012, 4.278, 1.83], [6.147, 4.881, 4.585], [4.813, 9.824, 1.493], [4.369, 6.278, 8.405], [0.168, 5.87, 10.457], [9.984, 9.26, 4.066], [8.291, 10.265, 6.345], [6.834, 1.472, 8.86], [2.002, 9.406, 1.581], [7.814, 10.415, 10.351], [8.705, 5.282, 8.353], [1.809, 9.913, 4.207], [4.451, 2.005, 3.401], [2.16, 1.112, 1.714], [4.261, 6.637, 5.25], [4.436, 2.946, 5.916], [0.626, 6.747, 2.209], [6.72, 3.553, 7.191], [6.071, 0.84, 6.028], [4.771, 9.719, 4.424], [2.92, 5.846, 0.177], [1.26, 7.471, 4.674], [7.885, 4.627, 1.757], [10.146, 0.419, 10.528], [7.63, 2.197, 2.729], [9.157, 7.354, 0.795], [1.042, 2.335, 10.671], [10.948, 4.533, 6.481], [1.975, 0.056, 9.547], [2.928, 10.823, 6.522], [10.37, 1.792, 2.119], [4.037, 7.493, 2.661], [4.4, 9.172, 9.834], [1.668, 4.368, 8.997], [9.108, 7.586, 6.075], [6.595, 9.791, 8.16], [2.032, 8.538, 7.934], [10.439, 9.875, 1.606], [9.993, 3.473, 9.365], [6.706, 6.898, 7.148], [10.427, 4.291, 1.25], [8.998, 1.893, 7.571], [7.031, 8.615, 4.67], [4.639, 8.846, 7.126], [10.669, 7.095, 8.127], [1.908, 3.619, 2.028], [8.564, 3.275, 4.947], [0.08, 9.749, 6.733], [5.25, 6.855, 10.71], [5.289, 1.703, 0.764], [4.264, 0.863, 8.821], [0.948, 1.869, 6.972], [0.082, 3.34, 4.021], [9.542, 5.583, 3.712], [2.033, 1.669, 4.292], [4.301, 3.627, 8.364], [0.374, 9.047, 10.22], [9.407, 9.216, 8.688], [8.085, 2.461, 10.776], [3.353, 3.357, 10.691]], "Y": [[2.298, 2.265, 8.82], [3.415, 10.772, 3.0], [0.771, 5.433, 4.34], [7.178, 6.354, 0.591], [7.787, 6.525, 4.654], [9.096, 0.042, 3.014], [3.008, 8.399, 5.611], [5.106, 5.151, 6.686], [6.477, 2.642, 4.707], [5.734, 10.903, 10.547], [3.443, 7.959, 0.633]]}}, "run_times": ["melt and quench on the learned potential PET-MAD-S 1.6 (with VASP's single points, to correct its pressure), 6 runs (103 atoms): 6,319 to 9,198 s each on 4 vCPUs (AMD EPYC).", "r²SCAN+rVV10 relaxation in VASP, 6 runs (103 atoms): 418 to 2,037 s each on 16 vCPUs (AMD EPYC, Intel Xeon).", "r²SCAN response to a field in VASP, 4 runs (103 atoms): 1,586 to 1,818 s each on 16 vCPUs (AMD EPYC, Intel Xeon).", "r²SCAN+rVV10 force constants in VASP, 4 runs (103 atoms): 620 to 726 s each on 16 vCPUs (AMD EPYC).", "r²SCAN+rVV10 elastic constants in VASP, 6 runs (103 atoms): 1,019 to 1,832 s each on 16 vCPUs (AMD EPYC, Intel Xeon).", "HSE06 levels in VASP, 4 runs (103 atoms): 204 to 404 s each on 16 vCPUs (AMD EPYC, Intel Xeon).", "r²SCAN optical spectrum in VASP, 4 runs (103 atoms): 539 to 993 s each on 16 vCPUs (AMD EPYC)."]}